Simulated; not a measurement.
{"material": "amorphous SiZrO₄ on monolayer WSe₂", "family": "amorphous insulators on monolayer channels", "design": {"channel": "WSe2", "host": "Si", "guest": "Zr", "share": 0.5, "nitrogen": 0}, "what": "one periodic stack of amorphous SiZrO₄ and monolayer WSe₂, with two interfaces", "formula": "W12Zr21H8O88Se24Si21", "method": "A stack is periodic, with one perfect trigonal prismatic sheet of 12 formula units between the two faces of a film of the insulator. The film was melted and quenched alone by the learned potential PET-MAD, with every mass set to 25 u, and four hydrogens on each face, which extra anions balance (two H₂O in an oxide). Restraints kept it within 21 Å, the anions apart, and each hydrogen on an anion near its face. That potential, with D3's dispersion, laid the sheet on the film and set the stack's height. Then r²SCAN+rVV10 relaxed its atoms for up to about eight steps at Γ, and r²SCAN at one other k-point lined up the sheet and the film's middle by the potentials at their atoms. The insulator's edges are medians over 6 cells of the glass alone, which PET-MAD quenched and r²SCAN relaxed. They are from PBE0 with 1/ε∞ of exact exchange, in one snapshot of PET-MAD's zero-point and 300 K vibrations. The sheet is cut from the 2H crystal, as r²SCAN+rVV10 relaxes that. Its edges are the free sheet's in HSE06, each moved as spin–orbit coupling moves r²SCAN's. The code is our DFT code, but for the crystal, the spin–orbit shifts and the glass's ε∞, which are VASP's.", "check_against_measurements": {"summary": "This method failed its check, against 20 barriers for holes by photoemission on MoS₂ and WS₂ of one or more layers. A change of insulator was 1.31 eV off (root mean square), where 0.5 was allowed and predicting no change gives 1.28. The values were 1.0 eV off, and the worst, one each of TiO₂ and ZnO, 2.5 eV. Three changes of channel on silica were 0.95 eV off, against 0.57. Six conduction edges by internal photoemission were from 0.4 eV too low to 1.4 eV too high. These figures are from before hydrogen was tethered to the anions in the melt. The channel's gap, which the barrier for electrons subtracts, is unchecked, as are the density, the permittivity and the bonds.", "properties": {}}, "caveats": ["The barriers rest on the dipoles of the film's faces, which the potential and the assumed amount of hydrogen set, and the standard errors leave that out. The potential feels no long-range field, and nothing keeps a film unpolarised. So a stack's barriers are for the film's middle, between faces whose own can differ by 2 eV. An insulator that is grown on a sheet may meet it quite differently, and its screening of the sheet's gap isn't included.", "A stack has a gap if r²SCAN gives it over 0.3 eV at its one k-point. The others are averaged in, and the mean is unsound if they are the majority.", "By our own rule, a cell is partly crystallised if its cations' strongest Bragg peak is over half a perfect crystal's. Glassy ones have 0.15 to 0.4 of it, and some lie between.", "The hybrid's gaps of these glasses can miss those of real films by about 2 eV either way. Silica's is 9.9 eV against a measured 8.9 (Afanas'ev and Stesmans, 2000).", "The quick quench leaves defects in some films, such as molecules of water, or silicon with under four anions."], "against_photoemission": "This very pair wasn't compared. In the check's SiO₂ on multilayer WSe₂, the insulator's conduction edge over the channel's valence edge is 0.41 eV below one group's measured value. This design may miss by another amount.", "this_stack": {"electron_barrier_ev": 1.151, "hole_barrier_ev": 4.394, "r2scan_gap_at_one_k_point_ev": 2.07}, "mean_of_all_stacks": {"electron_barrier_ev": 1.36, "hole_barrier_ev": 4.186, "percent_with_a_gap": 100.0}, "partly_crystallised": false, "strongest_bragg_peak_of_the_cations": 0.288, "closest_pair_across_without_hydrogen": {"atoms": "Se–O", "angstrom": 3.01}, "hydrogens_on_no_anion": 0, "oxygens_with_two_or_more_hydrogens": 1, "silicons_with_under_four_anions": 0, "quench_ps": 14.1, "structure_from_learned_potential": {"lattice_angstrom": [[11.424, 0.0, 0.0], [-5.712, 9.894, 0.0], [0.0, 0.0, 28.801]], "sites_fractional": [["W", 0.165, 0.6475, 0.0552], ["Se", 0.8331, 0.3154, 0.9964], ["Se", 0.8317, 0.3147, 0.1122], ["W", 0.3322, 0.981, 0.054], ["Se", 0.0004, 0.6491, 0.9969], ["Se", 0.9989, 0.6491, 0.1127], ["W", 0.1654, 0.1484, 0.0541], ["Se", 0.833, 0.8156, 0.9967], ["Se", 0.8327, 0.8157, 0.1123], ["W", 0.3319, 0.481, 0.0544], ["Se", 0.9987, 0.1485, 0.9965], ["Se", 0.9995, 0.1487, 0.1123], ["W", 0.4993, 0.8148, 0.055], ["Se", 0.1654, 0.4817, 0.9969], ["Se", 0.1657, 0.4808, 0.1125], ["W", 0.4983, 0.3139, 0.054], ["Se", 0.1659, 0.9816, 0.9963], ["Se", 0.1669, 0.9828, 0.112], ["W", 0.6667, 0.6495, 0.0546], ["Se", 0.3322, 0.3148, 0.9963], ["Se", 0.3325, 0.3146, 0.1116], ["W", 0.8326, 0.9821, 0.0545], ["Se", 0.4995, 0.6485, 0.9971], ["Se", 0.499, 0.6475, 0.1123], ["W", 0.6661, 0.1483, 0.054], ["Se", 0.3318, 0.8124, 0.9978], ["Se", 0.3324, 0.8157, 0.1126], ["W", 0.834, 0.4822, 0.0545], ["Se", 0.4987, 0.1474, 0.996], ["Se", 0.4989, 0.1475, 0.1111], ["W", 0.9995, 0.8156, 0.0545], ["Se", 0.6672, 0.4822, 0.9973], ["Se", 0.6652, 0.4812, 0.1116], ["W", 0.9986, 0.3149, 0.0545], ["Se", 0.6653, 0.9808, 0.9967], ["Se", 0.666, 0.9826, 0.1123], ["O", 0.5342, 0.1566, 0.5012], ["O", 0.6517, 0.5937, 0.3522], ["O", 0.9804, 0.7142, 0.4068], ["Zr", 0.1277, 0.4167, 0.8334], ["O", 0.7138, 0.6151, 0.6858], ["Si", 0.7678, 0.4321, 0.4378], ["Si", 0.456, 0.1864, 0.2376], ["O", 0.603, 0.6364, 0.8069], ["Zr", 0.2108, 0.7477, 0.5028], ["Zr", 0.6079, 0.8008, 0.7828], ["Si", 0.9306, 0.4642, 0.3466], ["O", 0.7431, 0.5571, 0.4441], ["O", 0.7642, 0.9791, 0.8067], ["O", 0.3935, 0.3383, 0.4898], ["O", 0.6579, 0.0774, 0.4413], ["O", 0.7396, 0.3764, 0.7999], ["O", 0.1481, 0.0499, 0.3755], ["O", 0.5202, 0.7184, 0.7208], ["Si", 0.1524, 0.9317, 0.6851], ["Zr", 0.3092, 0.1633, 0.3292], ["O", 0.6698, 0.4005, 0.6402], ["Zr", 0.0999, 0.1969, 0.4029], ["O", 0.7928, 0.0117, 0.5096], ["O", 0.5926, 0.3795, 0.729], ["Si", 0.5646, 0.1449, 0.4473], ["O", 0.2227, 0.285, 0.3433], ["Zr", 0.9137, 0.4833, 0.7676], ["O", 0.6165, 0.7823, 0.4622], ["O", 0.2134, 0.8462, 0.3835], ["O", 0.4208, 0.0569, 0.4204], ["O", 0.4801, 0.0595, 0.2286], ["O", 0.2518, 0.3841, 0.426], ["O", 0.3088, 0.1414, 0.2611], ["O", 0.4057, 0.8018, 0.5044], ["O", 0.8659, 0.8964, 0.7214], ["O", 0.3907, 0.5698, 0.4971], ["O", 0.3649, 0.9111, 0.9018], ["O", 0.6987, 0.1835, 0.6772], ["O", 0.0402, 0.9257, 0.7889], ["O", 0.0816, 0.5959, 0.3511], ["O", 0.1939, 0.8867, 0.4743], ["Zr", 0.5722, 0.0619, 0.2903], ["Si", 0.0072, 0.0022, 0.7471], ["O", 0.8692, 0.895, 0.5975], ["O", 0.2943, 0.9946, 0.6597], ["Si", 0.1039, 0.6857, 0.3971], ["O", 0.1393, 0.1036, 0.461], ["Zr", 0.7679, 0.9883, 0.4373], ["O", 0.2121, 0.8445, 0.8137], ["O", 0.4592, 0.7886, 0.8193], ["O", 0.0193, 0.9211, 0.5234], ["O", 0.8778, 0.8796, 0.4287], ["Zr", 0.7247, 0.9416, 0.5759], ["O", 0.4701, 0.324, 0.3528], ["O", 0.5863, 0.0023, 0.5957], ["Zr", 0.0726, 0.9076, 0.428], ["Si", 0.8787, 0.132, 0.7956], ["O", 0.447, 0.8569, 0.385], ["O", 0.9985, 0.6424, 0.5324], ["Zr", 0.813, 0.7994, 0.6603], ["O", 0.667, 0.8557, 0.6493], ["O", 0.2112, 0.8329, 0.5733], ["O", 0.0282, 0.8456, 0.6477], ["O", 0.9668, 0.6638, 0.7898], ["Zr", 0.6999, 0.6867, 0.4134], ["O", 0.1344, 0.8259, 0.7261], ["O", 0.4553, 0.4581, 0.2874], ["Si", 0.7064, 0.4725, 0.6917], ["Si", 0.7208, 0.4869, 0.5916], ["O", 0.8512, 0.4872, 0.7047], ["O", 0.0247, 0.4222, 0.5314], ["O", 0.6121, 0.9604, 0.7247], ["Zr", 0.6433, 0.4557, 0.3049], ["O", 0.8036, 0.1211, 0.2782], ["O", 0.82, 0.6467, 0.5977], ["Zr", 0.0063, 0.8047, 0.5758], ["O", 0.6809, 0.5322, 0.2396], ["O", 0.492, 0.2949, 0.1962], ["O", 0.4246, 0.644, 0.3448], ["O", 0.9526, 0.1844, 0.4497], ["Si", 0.8472, 0.1813, 0.3332], ["O", 0.8318, 0.1719, 0.5797], ["Zr", 0.4817, 0.4599, 0.8341], ["Si", 0.3802, 0.4524, 0.463], ["O", 0.4824, 0.2936, 0.8103], ["Si", 0.1309, 0.0823, 0.5178], ["Si", 0.5253, 0.8038, 0.3509], ["O", 0.8143, 0.417, 0.5751], ["O", 0.4017, 0.0264, 0.3312], ["O", 0.1833, 0.5827, 0.8705], ["O", 0.2968, 0.1031, 0.8749], ["O", 0.262, 0.1076, 0.5462], ["O", 0.8744, 0.4399, 0.3994], ["O", 0.5814, 0.767, 0.5517], ["O", 0.1515, 0.6404, 0.4429], ["Si", 0.5004, 0.7317, 0.5031], ["O", 0.4974, 0.5315, 0.4237], ["Si", 0.9216, 0.4779, 0.5302], ["O", 0.5651, 0.1488, 0.7577], ["Zr", 0.4545, 0.2475, 0.5357], ["O", 0.5435, 0.8801, 0.3015], ["O", 0.9112, 0.1118, 0.3654], ["O", 0.8296, 0.4836, 0.3133], ["Si", 0.5438, 0.8349, 0.6845], ["Si", 0.6723, 0.1225, 0.7289], ["O", 0.2933, 0.41, 0.8275], ["O", 0.1261, 0.0468, 0.7083], ["O", 0.6979, 0.1532, 0.3451], ["O", 0.0802, 0.4743, 0.777], ["Si", 0.3756, 0.9449, 0.3803], ["O", 0.8228, 0.4071, 0.4868], ["O", 0.4203, 0.833, 0.6575], ["Zr", 0.4025, 0.4656, 0.3587], ["O", 0.5691, 0.257, 0.2799], ["O", 0.0843, 0.1825, 0.54], ["O", 0.6673, 0.8458, 0.3771], ["O", 0.4955, 0.1591, 0.5953], ["O", 0.5171, 0.4744, 0.9002], ["Si", 0.5924, 0.296, 0.7753], ["Zr", 0.6894, 0.2045, 0.6101], ["O", 0.5954, 0.436, 0.5583], ["O", 0.0041, 0.1309, 0.768], ["O", 0.629, 0.2956, 0.4261], ["Zr", 0.3847, 0.9472, 0.6113], ["Zr", 0.9461, 0.2184, 0.5193], ["O", 0.9496, 0.2391, 0.8376], ["Si", 0.0883, 0.8148, 0.7802], ["Zr", 0.3047, 0.776, 0.8525], ["O", 0.9552, 0.3417, 0.3303], ["O", 0.815, 0.196, 0.7577], ["H", 0.8599, 0.1047, 0.2576], ["H", 0.771, 0.5617, 0.2285], ["H", 0.5579, 0.3873, 0.2062], ["H", 0.4631, 0.5254, 0.2656], ["H", 0.586, 0.4907, 0.9225], ["H", 0.3491, 0.9873, 0.8971], ["H", 0.2167, 0.0466, 0.857], ["H", 0.3628, 0.1592, 0.8516]]}, "structure_after_r2scan": {"lattice_angstrom": [[11.424, 0.0, 0.0], [-5.712, 9.894, 0.0], [0.0, 0.0, 28.801]], "sites_fractional": [["W", 0.1485, 0.5883, 0.0506], ["Se", 0.8152, 0.2546, 0.9923], ["Se", 0.8155, 0.2555, 0.1085], ["W", 0.3158, 0.9218, 0.0504], ["Se", 0.9831, 0.5891, 0.9921], ["Se", 0.9821, 0.5891, 0.1084], ["W", 0.1484, 0.0888, 0.0499], ["Se", 0.8152, 0.7555, 0.9922], ["Se", 0.8156, 0.7555, 0.1083], ["W", 0.315, 0.4214, 0.0504], ["Se", 0.9814, 0.0882, 0.9921], ["Se", 0.982, 0.0883, 0.1082], ["W", 0.4815, 0.7548, 0.0511], ["Se", 0.1484, 0.4216, 0.9924], ["Se", 0.1482, 0.4211, 0.1084], ["W", 0.4805, 0.2545, 0.0506], ["Se", 0.1494, 0.9218, 0.9922], ["Se", 0.1487, 0.9223, 0.108], ["W", 0.6487, 0.5898, 0.0503], ["Se", 0.3152, 0.2556, 0.992], ["Se", 0.3136, 0.2542, 0.1082], ["W", 0.8151, 0.9219, 0.0503], ["Se", 0.4812, 0.5895, 0.9927], ["Se", 0.4818, 0.5876, 0.1087], ["W", 0.6482, 0.089, 0.0506], ["Se", 0.3154, 0.754, 0.993], ["Se", 0.3148, 0.7552, 0.1089], ["W", 0.8173, 0.4224, 0.0502], ["Se", 0.482, 0.0891, 0.9926], ["Se", 0.4813, 0.0888, 0.1086], ["W", 0.9819, 0.7551, 0.0502], ["Se", 0.649, 0.4213, 0.9933], ["Se", 0.6502, 0.4229, 0.1075], ["W", 0.9815, 0.2545, 0.0503], ["Se", 0.6473, 0.9215, 0.9927], ["Se", 0.6489, 0.9226, 0.1086], ["O", 0.5436, 0.1781, 0.5034], ["O", 0.6635, 0.6135, 0.353], ["O", 0.9859, 0.7375, 0.4076], ["Zr", 0.1224, 0.4195, 0.8408], ["O", 0.7299, 0.6315, 0.6885], ["Si", 0.7739, 0.4532, 0.439], ["Si", 0.4592, 0.2023, 0.2381], ["O", 0.5951, 0.6421, 0.8057], ["Zr", 0.2173, 0.7676, 0.5037], ["Zr", 0.5982, 0.8061, 0.7836], ["Si", 0.9362, 0.4856, 0.3468], ["O", 0.7519, 0.5795, 0.447], ["O", 0.7573, 0.9849, 0.8072], ["O", 0.402, 0.3568, 0.491], ["O", 0.6673, 0.1008, 0.4427], ["O", 0.735, 0.3828, 0.8006], ["O", 0.1554, 0.0713, 0.3776], ["O", 0.5187, 0.7283, 0.7197], ["Si", 0.156, 0.9458, 0.6875], ["Zr", 0.3163, 0.1815, 0.3303], ["O", 0.6801, 0.4177, 0.6409], ["Zr", 0.1075, 0.2182, 0.4036], ["O", 0.7996, 0.0318, 0.5107], ["O", 0.5959, 0.3901, 0.7279], ["Si", 0.5726, 0.1666, 0.4491], ["O", 0.2304, 0.3048, 0.3443], ["Zr", 0.9143, 0.4832, 0.7707], ["O", 0.6236, 0.8024, 0.4625], ["O", 0.2211, 0.8672, 0.3856], ["O", 0.4285, 0.077, 0.4226], ["O", 0.4815, 0.0736, 0.2312], ["O", 0.2606, 0.4039, 0.4274], ["O", 0.3135, 0.1591, 0.2627], ["O", 0.4118, 0.8197, 0.5044], ["O", 0.8705, 0.9147, 0.7199], ["O", 0.4002, 0.5887, 0.4977], ["O", 0.3637, 0.9159, 0.9034], ["O", 0.7044, 0.1963, 0.6776], ["O", 0.0301, 0.9261, 0.7897], ["O", 0.0861, 0.6188, 0.3518], ["O", 0.2025, 0.9083, 0.4758], ["Zr", 0.5796, 0.0813, 0.2907], ["Si", 0.0077, 0.0126, 0.7491], ["O", 0.875, 0.9113, 0.5974], ["O", 0.2984, 0.009, 0.6619], ["Si", 0.1085, 0.707, 0.3982], ["O", 0.1484, 0.1266, 0.4624], ["Zr", 0.7749, 0.0085, 0.4384], ["O", 0.2064, 0.8522, 0.8162], ["O", 0.447, 0.7897, 0.819], ["O", 0.026, 0.9412, 0.5231], ["O", 0.8853, 0.9017, 0.4299], ["Zr", 0.7311, 0.9604, 0.5767], ["O", 0.4773, 0.3444, 0.3528], ["O", 0.5918, 0.0214, 0.596], ["Zr", 0.0795, 0.9296, 0.4302], ["Si", 0.8745, 0.1383, 0.798], ["O", 0.4549, 0.8774, 0.387], ["O", 0.0042, 0.6624, 0.5329], ["Zr", 0.8168, 0.8132, 0.6606], ["O", 0.6704, 0.8693, 0.649], ["O", 0.216, 0.8527, 0.5741], ["O", 0.0339, 0.8656, 0.6486], ["O", 0.9655, 0.6662, 0.7897], ["Zr", 0.7094, 0.7068, 0.4138], ["O", 0.135, 0.8365, 0.7274], ["O", 0.4628, 0.4813, 0.2882], ["Si", 0.7166, 0.4857, 0.6933], ["Si", 0.7287, 0.5056, 0.5927], ["O", 0.8566, 0.491, 0.7069], ["O", 0.0327, 0.4429, 0.5327], ["O", 0.6143, 0.9719, 0.7244], ["Zr", 0.6506, 0.4761, 0.3037], ["O", 0.8112, 0.1438, 0.2793], ["O", 0.8273, 0.6653, 0.5993], ["Zr", 0.0118, 0.8255, 0.5765], ["O", 0.6824, 0.5479, 0.2383], ["O", 0.4921, 0.3048, 0.1954], ["O", 0.4335, 0.6644, 0.3473], ["O", 0.9608, 0.2035, 0.451], ["Si", 0.8536, 0.2027, 0.3342], ["O", 0.8377, 0.1898, 0.5808], ["Zr", 0.4803, 0.4653, 0.8348], ["Si", 0.3901, 0.4714, 0.4637], ["O", 0.4743, 0.2994, 0.8072], ["Si", 0.1372, 0.1033, 0.519], ["Si", 0.5332, 0.8246, 0.3527], ["O", 0.821, 0.4362, 0.575], ["O", 0.41, 0.0474, 0.3333], ["O", 0.1741, 0.5883, 0.8748], ["O", 0.3134, 0.1195, 0.8773], ["O", 0.2672, 0.127, 0.548], ["O", 0.878, 0.4623, 0.3994], ["O", 0.5882, 0.7867, 0.5522], ["O", 0.1529, 0.6586, 0.4442], ["Si", 0.5078, 0.7512, 0.5034], ["O", 0.5071, 0.5494, 0.4242], ["Si", 0.9294, 0.4982, 0.5306], ["O", 0.5647, 0.1581, 0.7567], ["Zr", 0.4608, 0.2666, 0.538], ["O", 0.5501, 0.9001, 0.3033], ["O", 0.9183, 0.1335, 0.3665], ["O", 0.8361, 0.5027, 0.3125], ["Si", 0.5464, 0.8475, 0.6842], ["Si", 0.6748, 0.1337, 0.7293], ["O", 0.2904, 0.4172, 0.8353], ["O", 0.1319, 0.0608, 0.712], ["O", 0.7046, 0.1749, 0.3464], ["O", 0.0813, 0.4772, 0.7828], ["Si", 0.3835, 0.9656, 0.3823], ["O", 0.8329, 0.4264, 0.4868], ["O", 0.4243, 0.8478, 0.6567], ["Zr", 0.4101, 0.4848, 0.3593], ["O", 0.5738, 0.276, 0.2801], ["O", 0.0893, 0.2022, 0.5415], ["O", 0.676, 0.8666, 0.378], ["O", 0.5, 0.1768, 0.597], ["O", 0.5476, 0.4836, 0.8966], ["Si", 0.5901, 0.3047, 0.7744], ["Zr", 0.6956, 0.2223, 0.611], ["O", 0.6019, 0.4557, 0.56], ["O", 0.0026, 0.1385, 0.7716], ["O", 0.6339, 0.3172, 0.4279], ["Zr", 0.3888, 0.9652, 0.6125], ["Zr", 0.9521, 0.2389, 0.5202], ["O", 0.9399, 0.2432, 0.8407], ["Si", 0.0843, 0.8197, 0.7815], ["Zr", 0.2963, 0.7796, 0.8551], ["O", 0.9626, 0.3632, 0.3321], ["O", 0.8157, 0.206, 0.7591], ["H", 0.8675, 0.1308, 0.2575], ["H", 0.7703, 0.5838, 0.2243], ["H", 0.5606, 0.3981, 0.2032], ["H", 0.47, 0.5474, 0.2659], ["H", 0.5753, 0.4492, 0.9226], ["H", 0.3605, 0.9997, 0.8987], ["H", 0.2255, 0.0554, 0.8651], ["H", 0.3664, 0.1644, 0.8498]]}, "definitions": "The barrier for holes is the channel's valence edge less the insulator's, and that for electrons is the insulator's conduction edge less the channel's. By our own rule, the glass's valence edge passes over one filled level for every 20 anions, which in oxides usually puts it 0.2 to 0.7 eV under the highest, and with nitrogen can put it further. Its conduction edge passes over up to as many empty levels that are spread over fewer than ten atoms.", "run_times": ["r²SCAN and HSE06 on the channel in our DFT code, 2 runs (3 to 12 atoms): 24 to 45 s each on 16 vCPUs (AMD EPYC, Intel Xeon).", "melt, quench and vibrations of the glass with PET-MAD, 6 runs (108 atoms): 3,154 to 3,234 s each on 4 vCPUs (AMD EPYC).", "r²SCAN relaxation of the glass in our DFT code, 6 runs (108 atoms): 109 to 678 s each on 16 vCPUs (AMD EPYC, Intel Xeon).", "levels of the glass in our DFT code, once with HSE06 and twice with dielectric-dependent PBE0, 6 runs (108 atoms): 219 to 726 s each on 16 vCPUs (AMD EPYC, Intel Xeon).", "melt and quench of the film with PET-MAD, 16 runs (138 atoms): 2,340 to 4,537 s each on 4 vCPUs (AMD EPYC).", "relaxation of the sheet on the film with PET-MAD and D3, 16 runs (174 atoms): 453 to 1,020 s each on 4 vCPUs (AMD EPYC).", "r²SCAN+rVV10 relaxation of the stack in our DFT code, 15 runs (174 atoms): 90 to 253 s each on 16 vCPUs (AMD EPYC, Intel Xeon).", "r²SCAN+rVV10 relaxation of the stack in our DFT code, with no result as it stopped with an error, 2 runs: 234 to 244 s each on 16 vCPUs (AMD EPYC)."]}